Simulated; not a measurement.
{"formula": "SrPdPtSn2", "space_group": "P4/nmm", "property": "electric field gradients and quadrupole couplings", "method": {"name": "r²SCAN", "program": "our DFT code", "known_error": "These runs use's own PAW data, which differ from the ground state's."}, "notes": ["The gradients are for atoms at rest. Vzz is the tensor's principal value of largest size. A coupling is the size of eQVzz/h, for the isotope's tabulated quadrupole moment Q (Stone, IAEA, INDC(NDS)-0833, 2021). A site's number counts its element's sites in the structure's order.", "Spin–orbit coupling is left out, which can move the gradients at and beside Pt and Sn. In our tests it moved some heavy elements' by next to nothing, and Bi's in Bi₂Se₃ by over half.", "We haven't compared a gradient at Pt with measurement, so the known error doesn't cover it."], "caution": "Some of these results are doubtful; see the notes after them.", "structure": {"origin_choice": 2, "cell": {"a": 4.628, "c": 10.855}, "sites": [["Sr", "2c", 0.25, 0.25, 0.2429], ["Pd", "2c", 0.25, 0.25, 0.6313], ["Pt", "2a", 0.75, 0.25, 0], ["Sn", "2b", 0.75, 0.25, 0.5], ["Sn", "2c", 0.25, 0.25, 0.8766]], "relaxed_in": "r²SCAN", "starting_structure": "a calculated one from the Open Quantum Materials Database"}, "values": {"sites": {"Sr": {"Vzz_1e21_V_per_m2": 0.45, "asymmetry": 0.0, "isotope": "87Sr", "quadrupole_coupling_size_MHz": 3.33, "highest_NQR_line_MHz": 0.555}, "Pd": {"Vzz_1e21_V_per_m2": -2.09, "asymmetry": 0.0, "isotope": "105Pd", "quadrupole_coupling_size_MHz": 33.3, "highest_NQR_line_MHz": 9.99}, "Pt": {"Vzz_1e21_V_per_m2": 6.15, "asymmetry": 0.0, "Vzz_axis": "along c"}, "Sn1": {"Vzz_1e21_V_per_m2": -14.7, "asymmetry": 0.0}, "Sn2": {"Vzz_1e21_V_per_m2": -2.13, "asymmetry": 0.0}}}, "ground_state": {"method": "r²SCAN", "program": "our DFT code", "energy_above_hull_meV_per_atom": 34, "magnetic_order": "none"}, "notes_on_the_results": {"notes": ["By Löwdin's projections in our DFT code, Pt's d orbitals hold 9.12 electrons, and dxy + dx²−y² − (dxz + dyz)/2 − dz² is −0.03, with z along the axis of Vzz. These counts move charge from anions to cations, so they compare only between sites with like neighbours, and to about 0.03 electron. A positive imbalance makes Vzz more positive, but uneven p orbitals, which aren't counted, often outweigh it.", "The gradient at Pd and Pt is what is left of large parts that cancel. In our repeats of gradients over 0.3 × 10²¹ V/m² that passed our other checks, our DFT code's and VASP's sizes differed by over a quarter at 3 of 36 sites of Pd.", "At Sr, Pd, Sn1 and Sn2, a coarser mesh of k-points may change the gradient by up to a quarter, or by 0.04 × 10²¹ V/m² where it is small."]}, "run_times": {"this_property": ["Our DFT code, r²SCAN single point with electric field gradients (10 atoms, 1,620 k-points): 79 s on 4 vCPUs (Intel Xeon).", "Our DFT code, r²SCAN single point with electric field gradients on a coarser k-mesh as a check (10 atoms, 784 k-points): 40 s on 4 vCPUs (Intel Xeon).", "Our DFT code, r²SCAN single point (10 atoms, 384 k-points): 34 s on 4 vCPUs (AMD EPYC).", "Together these used 10 vCPU-minutes."]}}